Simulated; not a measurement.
{"formula": "Na2FeF6", "space_group": "I4/mmm", "property": "Bader charges", "method": {"name": "r²SCAN+U (U = 2.5 eV on Fe), with Bader's analysis of the density", "program": "our DFT code", "known_error": "In our tests on over 100 crystals, our DFT code's and VASP's mean charges of an element differed by 0.01 e in the median, and by about 0.3 e at most, in perchlorates, where our DFT code's match a calculation with all the electrons."}, "notes": ["Sites are numbered by element in the order of the structure's list, and are given only where an element's atoms differ by 0.05 e or more.", "A Bader charge is not an oxidation state: in a salt it's usually smaller, and in an alloy it also counts how the atoms share the space.", "Our own script averages the atoms' charges, and gives any maximum of the density on a bond between two like atoms of a non-metal or metalloid to those atoms.", "The remaining notes are on the crystal's structure and ground state.", "In our tests on five chlorides and bromides, the gap in r²SCAN with a U was up to 1.5 eV too narrow. We have tested no fluoride, whose gap may be several eV too narrow.", "r²SCAN+U can choose the wrong magnetic order, or give one to a crystal that really has none."], "caution": "The crystal's structure or ground state is in some doubt; see the notes after the results.", "structure": {"cell": {"a": 5.617, "c": 7.061}, "sites": [["Na", "4d", 0, 0.5, 0.25], ["Fe", "2a", 0, 0, 0], ["F", "4e", 0, 0, 0.2477], ["F", "8h", 0.2355, 0.2355, 0]], "relaxed_in": "r²SCAN+U (U = 2.5 eV on Fe)", "starting_structure": "a calculated one from the Open Quantum Materials Database"}, "values": {"mean_charges_e": {"Na": 0.93, "Fe": 2.2, "F": -0.68}, "charges_of_unlike_sites_e": {"F1": -0.59, "F2": -0.72}, "mean_basin_volumes_Å3": {"Na": 9.3, "Fe": 6.1, "F": 14.4}}, "ground_state": {"method": "r²SCAN+U", "program": "our DFT code", "energy_above_hull_meV_per_atom": 81, "magnetic_order": "ferromagnetic", "kind_of_order_is_decided_in_this_method": false}, "notes_on_the_results": {"notes": ["The remaining notes are on the crystal's structure and ground state.", "Another structure of this formula, one built by analogy with a form of Li₂FeF₆, in space group C2, lies 79 meV per atom below the crystal.", "The magnetic order is undecided, since the lowest states are too close to rank with confidence.", "The gap depends on the order: in r²SCAN+U and on the same k-points, another state, with opposed spins and no net moment, has a gap that is 0.46 eV wider."]}, "run_times": {"this_property": ["Our DFT code, r²SCAN+U single point with Bader charges (9 atoms, 8×8×8 k-mesh, spin-polarised): 42 s on 4 vCPUs (Intel Xeon)."]}}